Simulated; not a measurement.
{"formula": "Cs2Cu2HfTe4", "space_group": "C222", "property": "band gap", "method": {"name": "HSE06, without phonons or spin–orbit coupling, but for the values that name the coupling", "program": "dft", "known_error": "In our tests on nine compounds of Cu with an early transition metal, HSE06 was usually too wide, by 0.3 eV on average, and in two such oxides of Ag it was within 0.25."}, "notes": ["The change that spin–orbit coupling makes to the gap is from HSE06 made self-consistent with it.", "Coordinates of k are in the reciprocal axes of the conventional cell."], "values": {"band_gap_eV": 1.98, "gap_type": "indirect", "valence_top_at": "zone-boundary point k = (0, 0, 0.5)", "conduction_bottom_at": "zone-boundary point k = (0, 1, 0)", "least_direct_gap_eV": 2.47, "least_direct_gap_at": "zone-boundary point k = (0, 1, 0)", "band_gap_with_spin_orbit_eV": 1.96, "least_direct_gap_with_spin_orbit_eV": 2.39}, "structure": {"cell": {"a": 6.213, "b": 15.337, "c": 6.21}, "sites": [["Cs", "4k", 0.25, 0.25, 0.2495], ["Cu", "2a", 0, 0, 0], ["Cu", "2c", 0.5, 0, 0.5], ["Hf", "2b", 0, 0.5, 0], ["Te", "8l", 0.2426, 0.0974, 0.7427]], "relaxed_in": "r²SCAN+rVV10", "starting_structure": "a calculated one, made by putting other elements into a structure from the Materials Project or the Crystallography Open Database and relaxing it with the learned potential PET-OMat"}, "ground_state": {"method": "r²SCAN+rVV10", "program": "dft", "energy_above_hull_meV_per_atom": 0, "band_gap_eV": 1.52, "band_gap_with_spin_orbit_eV": 1.5, "magnetic_order": "none"}, "run_times": {"this_property": ["HSE06 single point with band energies, 2 runs (9 atoms): 20 s (3×3×3 k-mesh, bands at 2 k-points) and 52 s (36 k-points, bands at 3 k-points) on 16 vCPUs (Intel Xeon).", "HSE06+SOC single point with band energies (9 atoms, 3×3×3 k-mesh, bands at 2 k-points): 3.9 min on 32 vCPUs (Intel Xeon).", "Together these used 2.4 vCPU-hours."]}}